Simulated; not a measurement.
{"fragment": "CH3C(O)CHCCHC", "formula": "C6H5O", "face": "Ir(111)", "about": "Part of a network of reactions for the thermal atomic layer deposition of Ir on itself. The slab was cut from the crystal at rev-vdW-DF2's lattice (a = 3.859 Å), and is 11.1 Å thick, with its lowest 67% of atoms held. In rev-vdW-DF2's tests of this slab with Cl, CO and an adatom, a finer k-mesh than the energies' moved an energy of adsorption by up to 0.02 eV (1.0%), a wider cell (where the site was the same) by 0.05 eV (2.3%), and more held layers by 0.06 eV (2.9%), where the percentages are of those energies' mean size.", "method": "Plane-wave PAW DFT. rev-vdW-DF2 made the structures and vibrations, from starts that learned potentials proposed, and r²SCAN+rVV10, optB88-vdW and RPBE are single points on those structures. optB88-vdW is close kin to rev-vdW-DF2, so their agreement shows little, and RPBE has no dispersion, so it binds large fragments too weakly. A star marks what is adsorbed. Each fragment is alone in its cell on a clean face, where a film that grows is crowded and rough. Energies are electronic, with no zero-point energy unless they say so. The slab is Ir96, with its lowest 64 atoms held, in a cell of 1.03 nm² by 30 Å, with a dipole correction. Its k-mesh is 2×2 shifted for structures and 3×3 shifted for energies, which are extrapolated from a Gaussian smearing of 0.2 eV. Each energy had a search for lower electronic states. rev-vdW-DF2's also tested for a magnet, and the other methods have spin only where it found one. Free molecules and solids were relaxed in rev-vdW-DF2 too, in cells and meshes of their own, and each method has one cutoff for them and the slab. Atoms count as bonded within 1.22 times the sum of their covalent radii plus 0.1 Å, and hollows of different stacking aren't told apart. Wavenumbers are with the slab held still, so by the reduced mass the stretch of a bond to one of its atoms is too low, by up to about half where that atom is much the lighter.", "search": "The learned potential PET-MAD relaxed 112 starts, which were made by docking it at random sites. It then tried 96 changes to the lowest. Another learned potential relaxed 144 more starts. DFT relaxed 5 of the proposed structures.", "known_errors": ["Against 9 binding energies of H, O and small molecules on Ru, Rh and Ir, derived from measurements, the mean absolute error was 0.33 eV (29% of the mean size) in rev-vdW-DF2, 0.49 (43%) in r²SCAN+rVV10, 0.33 (29%) in optB88-vdW and 0.29 (25%) in RPBE. In rev-vdW-DF2, all of them were too strong. RPBE's error is mostly that of NH₃ and two alkanes, which it binds too weakly or not at all. In rev-vdW-DF2, 7 differences between them of over 0.2 eV (0.61 on average) were 25% off, and 100% had the right sign. So rev-vdW-DF2 missed our pass mark (0.2 eV and 25%, with differences under 50% off and 85% right in sign). Trends between faces are barely tested. No measured case had a halogen, a precursor or a large ligand, or was on Mo or a compound.", "A random 75 early fragments were searched again, about three times as hard and from another seed. In rev-vdW-DF2 that found a state over 0.1 eV lower (3% of a mean formation energy) in 6 of them, by at most 0.8 eV. The larger ones among them had had about 50 to 65 starts on PET-MAD, where later ones have 112."], "first_starts_that_became_something_else_on_PET-MAD": {"cyclo[C(CHC(CH3)(O))CCH]*": 1, "cyclo[C(CH3)CHCCHCO]*": 1}, "formation_energy_eV": {"reaction": "6 CH4(g) + H2O(g) → CH3C(O)CHCCHC* + 10.5 H2(g)", "rev-vdW-DF2": 5.58, "r²SCAN+rVV10": 6.04, "optB88-vdW": 5.7, "RPBE": 7.93, "range": "2.35 eV, 37% of their mean size (0.46 eV without RPBE)", "signs": "agree"}, "in_rev-vdW-DF2": {"bonded": "C to 3 Ir; C to 1 Ir (×2); C to 2 Ir; O to 1 Ir", "bonds_to_the_slab_Å": {"C1–Ir(s)": [1.98, 2.03, 2.12], "C2–Ir(s)": [2.19], "C4–Ir(s)": [2.04, 2.31], "C5–Ir(s)": [2.18], "O12–Ir(s)": [2.11]}, "own_bonds_Å": {"C1–C2": 1.45, "C2–C4": 1.46, "C4–C5": 1.49, "C5–C7": 1.47, "C7–C8": 1.5, "C7–O12": 1.26}, "bader_charge_e": -0.71, "bader_charges_e": {"C1": -0.37, "C2": -0.06, "C4": -0.17, "C5": -0.11, "C7": 0.83, "C8": 0.01, "O12": -1.06}, "work_function_eV": {"clean": 5.75, "with_it": 4.44}, "d_band_centre_of_the_bonded_atoms_when_clean_eV": -2.13, "largest_move_of_a_slab_atom_Å": 0.15, "wavenumbers_cm-1": "50 114 136 173 252 257 306 347 420 466 483 505 544 571 618 662 835 881 949 956 995 1051 1104 1146 1184 1266 1323 1344 1402 1417 1509 2939 2971 2998 3029 3064", "poses_and_their_eV_above_it_on_the_structures_mesh": [["C to 3 Ir; C to 1 Ir (×2); C to 2 Ir; O to 1 Ir", 0.0], ["C to 3 Ir; C to 1 Ir (×2); C to 2 Ir; O to 1 Ir", 0.02], ["C to 3 Ir; C to 1 Ir (×2); C to 2 Ir; O to 1 Ir", 0.2], ["C to 3 Ir; C to 1 Ir (×2); O to 1 Ir", 0.35], ["C to 3 Ir; C to 1 Ir (×2); O to 1 Ir", 0.53]], "structure_Å": "C1 0.00 0.00 1.27; C2 0.28 1.16 2.09; H3 -0.38 1.47 2.91; C4 1.39 2.00 1.67; C5 1.41 3.41 2.15; H6 0.54 3.66 2.77; C7 2.64 3.98 2.72; C8 2.55 4.62 4.08; H9 1.87 5.48 4.00; H10 2.11 3.92 4.81; H11 3.53 4.96 4.41; O12 3.76 4.02 2.15; Ir(s) -1.52 -0.74 0.14; Ir(s) -0.21 1.71 0.03; Ir(s) 1.31 -0.81 0.03; Ir(s) 2.61 1.58 0.09; Ir(s) 1.20 4.07 0.09; Ir(s) 3.96 3.99 0.05"}, "run_times": ["a search for a fragment's poses with the learned potential PET-MAD (108 atoms): 947 s on 16 vCPUs (AMD EPYC).", "relaxations with a learned potential, and not DFT (108 atoms): 30 s on one shared H100.", "rev-vdW-DF2 relaxation of a slab, 6 runs (96 to 108 atoms): 58 to 402 s each on 16 vCPUs (AMD EPYC).", "rev-vdW-DF2 single point on a slab, with a search for lower electronic states, 3 runs (96 to 108 atoms): 37 to 814 s each on 16 vCPUs (AMD EPYC).", "r²SCAN+rVV10 single point on a slab, with a search for lower electronic states, 2 runs (96 to 108 atoms): 276 to 325 s each on 16 vCPUs (AMD EPYC).", "optB88-vdW single point on a slab, with a search for lower electronic states, 2 runs (96 to 108 atoms): 70 to 115 s each on 16 vCPUs (AMD EPYC).", "RPBE single point on a slab, with a search for lower electronic states, 2 runs (96 to 108 atoms): 52 to 90 s each on 16 vCPUs (AMD EPYC).", "rev-vdW-DF2 force constants of an adsorbate by finite differences in the DFT code, 2 runs (108 atoms): 1,328 to 1,338 s each on 16 vCPUs (AMD EPYC)."]}